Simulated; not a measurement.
{"formula": "BaZnGeO4", "space_group": "P6_3", "property": "spin–orbit splittings at the band edges", "method": {"name": "r²SCAN with spin–orbit coupling", "program": "dft", "known_error": "In our tests on 11 semiconductors with no atom heavier than tellurium, r²SCAN's split-off energies were typically 5% under the measured ones (in Carrier and Wei, arXiv:cond-mat/0403409), while its gaps are usually too narrow, and its spin splittings have had only one test against measurement (Sakano et al., arXiv:1205.3005)."}, "notes": ["The bands, and so the gap, were made self-consistent with spin–orbit coupling, with no atom moved.", "Coordinates of k are in the reciprocal axes of the conventional cell.", "The remaining notes are on the crystal's structure and ground state.", "The gap in r²SCAN is typically 20 to 30% too narrow, by our tests."], "values": {"r²SCAN_gap_without_the_coupling_eV": 3.64, "r²SCAN_gap_with_the_coupling_eV": 3.63, "valence_top_at": "near k = (0, 0, 0.29)", "conduction_bottom_at": "Γ", "valence_spin_splitting_meV": 19, "conduction_spin_splitting_meV": 0, "conduction_spin_splitting_coefficient_α_eV_Å": "under 0.05"}, "structure": {"cell": {"a": 9.326, "c": 8.85}, "sites": [["Ba", "2a", 0, 0, 0.0021], ["Ba", "2b", "1/3", "2/3", 0], ["Ba", "2b", "1/3", "2/3", 0.471], ["Zn", "6c", 0.0082, 0.3407, 0.1773], ["Ge", "6c", 0.0138, 0.3308, 0.7798], ["O", "6c", 0.0869, 0.3628, 0.9665], ["O", "6c", 0.1018, 0.5701, 0.2427], ["O", "6c", 0.1093, 0.8843, 0.2587], ["O", "6c", 0.1909, 0.4189, 0.6648]], "relaxed_in": "r²SCAN", "starting_structure": "a calculated one from the Alexandria database"}, "ground_state": {"method": "r²SCAN", "program": "dft", "energy_above_hull_meV_per_atom": 17, "magnetic_order": "none"}, "notes_on_the_results": {"notes": ["Without the coupling, neither edge is a threefold level that lies clear of the other bands, so no split-off energy is given.", "Spins at the valence edge: the band's two branches lie 19 meV apart. The edge lies 0.148 Å⁻¹ from A, where time reversal makes them meet, and 30 meV higher than the band there. That is more than the splitting, so the edge has been moved by something else, and no linear coefficient describes it. Close to A the band's branches part by 2αk, with α of 0.30 eV Å along [0 0 1] and next to nothing across it, which doesn't count as the edge's.", "Spins at the conduction edge: the band's two branches lie within 1 meV of each other. Near Γ they have no splitting that is linear in k, or one with a coefficient under 0.05 eV Å."]}, "run_times": {"this_property": ["r²SCAN+SOC single point with band energies (42 atoms, 3×3×3 k-mesh, with a search for the band edges over many further k-points): 2.7 min on 16 vCPUs (AMD EPYC)."]}}